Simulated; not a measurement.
{"material": "amorphous SiO₂/largely crystalline HfO₂ with an oxide layer of Ce, at 3.6×10¹⁴ cations/cm²", "family": "thinner and thicker dipole layers between amorphous silica and largely crystalline hafnia", "design": {"dopant": "Ce", "codopant": null, "share": 50, "cations": 4}, "added_cations_1e14_per_cm2": {"Ce": 3.63}, "method": "Learned potentials made this structure. NEP89 quenched the two films, and PET-MAD relaxed them, and then, with every mass set to 25 u, melted the middle of the stack at 5000 K, held it at 3200 K for 4.5 ps, cooled it to 1400 K in 9 ps and then to 100 K, and relaxed it. r²SCAN at 500 eV (PAW, Γ point, dipole correction) then relaxed it for up to 12 steps, towards 0.12 eV/Å. Atoms tagged 0 stayed where the potentials put them, and those tagged 2 moved as one body. The undoped stacks' and crystalline oxides' values were calculated beforehand in the DFT code, with the same PAW files. A threshold shift is the vacuum step of a blank, which is the same stack with a layer of HfO₂, less this stack's. The blank's layer has as many cations as this one. What HSE06 adds to the blank is taken from a blank with eight. No cell was tested for whether bonds still join the silica to the hafnia.", "check_against_measurements": "At this dose the method failed its check. With La, Al and Y, mean shifts from the blank were 0.165 V off, where predicting no shift gives 0.166, though the three came out in the measured order. From the stack with no layer, which wasn't the check's zero, they were 0.05 V off. The measured values were interpolated or scaled from other doses, and the other elements and quantities are unchecked at this one. No measured shift was compared for Ce.", "limits": "There is no silicon channel, gate metal or fixed charge, and the layer was put at the interface by hand. The potentials have no explicit long-range electrostatics. PET-MAD's energies favour large dipoles more than r²SCAN's do, so it probably exaggerates differences between layers. The slab's free faces can set its gap. The melt's height is fixed by an assumed volume for each oxide, which the added thickness mostly repeats.", "note": "This is one small glass. Its step scatters from glass to glass by 0.6 to 1.2 V, depending on the layer, so only the mean of many is a prediction. A state's shares are as the DFT code divides it among the atoms, and another division would give other shares.", "zero_of_the_shifts": "The blank only adds HfO₂ to HfO₂, which should shift nothing, yet its vacuum step lies 0.21 ± 0.05 V from that of the stack with no layer, for an unknown cause. So the zero of these shifts is unsure by about that much, and those from the blank were mostly more negative than the measured ones.", "threshold_shift_of_all_cells_V": {"mean": -0.343, "standard_error": 0.061, "cells": 125, "mean_from_the_stack_with_no_layer": -0.133}, "r2SCAN": {"vacuum_step_hafnia_less_silica_eV": -1.233, "slab_gap_eV": 1.257, "highest_filled_state_shares": {"Si": 0.0, "O": 0.95, "Hf": 0.04, "Ce": 0.01}, "lowest_empty_state_shares": {"Si": 0.0, "O": 0.03, "Hf": 0.0, "Ce": 0.97}, "threshold_shift_V": -0.983, "largest_force_left_eV_per_angstrom": 0.083, "dopants": {"Ce": {"effective_coordination_number": 4.52, "oxygen_bond_angstrom": 2.218, "share_of_its_oxygens_on_Si": 0.44, "share_of_its_oxygens_on_Hf": 0.78}}, "Si_O_Si_bridges": 40, "oxygens_on_one_Si": 16, "O_O_bonds": 0}, "structure_from_the_learned_potentials": {"cell_angstrom": [10.5, 10.5, 28.0], "elements": "Si O Si Si Si O O Si O O Si O O O O O Si O Si O O O O Si O Si Si O O O O Si O O O Si Si Si O O O Si Si Si Si O Si O O O O O O Si O O Si O O O O O O O O O Si O O Si O O Hf Hf O O O O Hf O Hf O O O O O O O Hf O O O O Hf Hf O O O Hf Hf O O Hf Hf O O O Hf O O O O O O O Hf Hf O Hf O O O O O O O O Hf O Hf O Hf Hf O O Hf O Hf O Hf O Hf Hf O O O Ce O Ce O O O O O Ce Ce", "tags": "000101000001100001110101011000110100001110110110101011000011010011101011212221211122111211212222122122212211221122212211112211121211211221221111111111111111", "positions_angstrom": [[4.517, 4.554, 6.24], [3.075, 4.313, 6.933], [4.161, 9.939, 6.257], [7.27, 8.485, 12.784], [8.043, 7.101, 6.322], [4.197, 0.954, 10.299], [4.951, 3.144, 5.583], [3.866, 0.668, 8.738], [1.1, 3.578, 8.6], [8.564, 9.489, 8.688], [5.426, 1.963, 6.6], [9.574, 3.36, 10.487], [2.938, 5.079, 12.929], [9.339, 2.092, 8.328], [1.422, 2.11, 6.492], [8.844, 5.83, 5.726], [1.598, 0.598, 7.073], [2.493, 3.293, 14.709], [4.887, 2.066, 11.327], [7.668, 8.548, 11.17], [9.036, 8.365, 6.384], [5.456, 3.454, 10.723], [6.899, 2.22, 7.166], [0.569, 7.985, 11.713], [2.257, 0.732, 8.552], [5.212, 5.1, 10.9], [8.744, 9.524, 10.371], [7.51, 6.721, 7.82], [4.508, 1.939, 7.954], [8.569, 0.456, 6.431], [1.763, 7.004, 11.17], [2.357, 5.514, 11.456], [5.689, 4.797, 7.347], [4.513, 5.605, 18.418], [2.621, 10.382, 6.038], [6.006, 6.187, 8.119], [9.541, 4.578, 6.442], [8.461, 1.982, 6.947], [3.623, 5.301, 10.495], [5.944, 5.925, 9.701], [8.499, 0.502, 11.149], [9.264, 9.726, 7.221], [3.488, 3.633, 13.515], [8.546, 4.846, 16.99], [1.624, 3.633, 7.047], [7.854, 1.942, 13.769], [7.622, 0.85, 12.548], [5.227, 0.574, 5.785], [5.639, 5.603, 12.36], [0.638, 4.596, 6.182], [8.825, 0.791, 16.506], [5.017, 7.252, 7.398], [2.145, 6.79, 17.075], [4.711, 9.711, 13.993], [9.304, 4.631, 8.075], [4.519, 5.859, 5.249], [5.155, 7.275, 5.772], [0.322, 10.137, 7.266], [7.745, 7.238, 13.694], [3.684, 8.79, 14.859], [6.736, 7.377, 5.388], [9.84, 5.634, 17.614], [4.384, 8.617, 5.35], [4.37, 9.854, 7.896], [10.303, 9.018, 10.645], [1.12, 4.508, 11.275], [10.338, 3.717, 11.869], [8.979, 3.137, 5.925], [3.748, 0.032, 12.978], [10.008, 3.449, 8.96], [5.053, 3.368, 13.933], [9.363, 4.545, 12.815], [3.702, 2.985, 21.231], [1.889, 2.268, 18.474], [8.945, 1.574, 20.746], [3.704, 1.612, 22.705], [1.954, 4.103, 20.929], [1.262, 9.382, 16.583], [0.203, 2.988, 21.226], [5.586, 1.917, 17.075], [1.62, 9.552, 18.439], [1.087, 1.975, 16.685], [5.45, 1.574, 20.745], [3.7, 6.872, 22.676], [6.108, 1.247, 12.027], [0.284, 8.048, 19.115], [7.201, 8.009, 19.072], [1.957, 9.359, 20.917], [2.556, 6.008, 18.728], [5.325, 9.548, 17.836], [7.202, 4.433, 22.75], [3.893, 5.642, 15.259], [3.699, 4.43, 22.751], [0.205, 8.242, 21.197], [5.45, 5.581, 22.315], [8.951, 4.1, 20.934], [2.124, 4.288, 17.68], [3.708, 9.668, 22.735], [8.955, 0.318, 22.323], [9.581, 6.028, 14.093], [5.45, 4.1, 20.939], [0.204, 4.433, 22.744], [7.205, 8.239, 21.201], [6.21, 2.288, 15.106], [0.201, 6.872, 22.669], [5.448, 6.828, 20.723], [3.978, 2.848, 19.051], [1.72, 8.756, 14.837], [5.459, 9.357, 20.92], [1.954, 6.832, 20.719], [6.137, 4.084, 16.122], [3.483, 8.012, 19.07], [7.199, 1.614, 22.707], [0.206, 9.67, 22.735], [0.204, 1.614, 22.696], [9.036, 7.17, 18.548], [3.706, 8.24, 21.199], [7.199, 6.873, 22.678], [5.753, 3.936, 18.085], [0.926, 6.871, 14.735], [9.958, 7.168, 12.461], [1.138, 0.354, 14.322], [8.946, 6.829, 20.72], [7.209, 9.669, 22.741], [7.112, 2.874, 19.128], [8.875, 8.309, 16.943], [6.002, 7.434, 16.407], [1.954, 5.581, 22.308], [0.118, 2.938, 19.176], [7.2, 2.986, 21.232], [0.293, 0.46, 18.727], [5.211, 0.853, 18.709], [8.952, 5.58, 22.31], [7.387, 5.379, 18.074], [8.198, 5.48, 15.513], [5.457, 0.318, 22.324], [1.958, 1.576, 20.744], [1.957, 5.184, 15.774], [8.954, 9.358, 20.918], [1.958, 0.318, 22.321], [3.112, 0.473, 18.503], [8.99, 1.663, 18.445], [5.398, 7.537, 18.292], [8.789, 3.235, 16.965], [0.33, 2.363, 12.65], [7.827, 9.927, 13.355], [1.833, 0.696, 12.427], [0.147, 4.441, 15.134], [5.798, 6.02, 14.668], [5.66, 8.62, 13.17], [3.515, 2.544, 12.203], [1.381, 8.975, 12.716], [7.369, 0.367, 18.616], [5.62, 0.28, 14.87], [10.348, 2.226, 15.158], [7.384, 9.675, 16.73]]}, "structure_after_r2SCAN": {"cell_angstrom": [10.5, 10.5, 28.0], "elements": "Si O Si Si Si O O Si O O Si O O O O O Si O Si O O O O Si O Si Si O O O O Si O O O Si Si Si O O O Si Si Si Si O Si O O O O O O Si O O Si O O O O O O O O O Si O O Si O O Hf Hf O O O O Hf O Hf O O O O O O O Hf O O O O Hf Hf O O O Hf Hf O O Hf Hf O O O Hf O O O O O O O Hf Hf O Hf O O O O O O O O Hf O Hf O Hf Hf O O Hf O Hf O Hf O Hf Hf O O O Ce O Ce O O O O O Ce Ce", "tags": "000101000001100001110101011000110100001110110110101011000011010011101011212221211122111211212222122122212211221122212211112211121211211221221111111111111111", "positions_angstrom": [[4.517, 4.554, 6.24], [3.075, 4.313, 6.933], [4.161, 9.939, 6.257], [7.353, 8.483, 12.687], [8.043, 7.101, 6.322], [4.231, 0.908, 10.285], [4.951, 3.144, 5.583], [3.866, 0.668, 8.738], [1.1, 3.578, 8.6], [8.564, 9.489, 8.688], [5.426, 1.963, 6.6], [9.54, 3.328, 10.468], [2.936, 5.052, 12.794], [9.339, 2.092, 8.328], [1.422, 2.11, 6.492], [8.844, 5.83, 5.726], [1.598, 0.598, 7.073], [2.546, 3.246, 14.571], [4.948, 2.037, 11.276], [7.745, 8.534, 11.092], [9.036, 8.365, 6.384], [5.537, 3.402, 10.648], [6.899, 2.22, 7.166], [0.664, 7.933, 11.541], [2.257, 0.732, 8.552], [5.232, 5.033, 10.819], [8.821, 9.508, 10.32], [7.51, 6.721, 7.82], [4.508, 1.939, 7.954], [8.569, 0.456, 6.431], [1.852, 6.969, 10.951], [2.382, 5.468, 11.305], [5.689, 4.797, 7.347], [4.632, 5.634, 18.168], [2.621, 10.382, 6.038], [6.006, 6.187, 8.119], [9.541, 4.578, 6.442], [8.461, 1.982, 6.947], [3.648, 5.166, 10.366], [5.97, 5.93, 9.691], [8.605, 0.486, 11.085], [9.264, 9.726, 7.221], [3.542, 3.633, 13.398], [8.644, 4.831, 16.796], [1.624, 3.633, 7.047], [7.961, 1.933, 13.643], [7.707, 0.832, 12.45], [5.227, 0.574, 5.785], [5.622, 5.564, 12.275], [0.638, 4.596, 6.182], [8.982, 0.79, 16.271], [5.017, 7.252, 7.398], [2.257, 6.813, 16.84], [4.794, 9.69, 13.867], [9.304, 4.631, 8.075], [4.519, 5.859, 5.249], [5.155, 7.275, 5.772], [0.322, 10.137, 7.266], [7.854, 7.243, 13.574], [3.782, 8.764, 14.732], [6.736, 7.377, 5.388], [9.951, 5.613, 17.399], [4.384, 8.617, 5.35], [4.37, 9.854, 7.896], [10.385, 9.007, 10.532], [1.101, 4.514, 11.168], [10.364, 3.694, 11.802], [8.979, 3.137, 5.925], [3.829, 0.007, 12.848], [10.008, 3.449, 8.96], [5.111, 3.304, 13.761], [9.376, 4.482, 12.763], [3.827, 3.015, 20.97], [2.019, 2.289, 18.243], [9.07, 1.604, 20.484], [3.829, 1.642, 22.444], [2.08, 4.133, 20.668], [1.343, 9.406, 16.375], [0.328, 3.018, 20.965], [5.676, 1.913, 16.86], [1.755, 9.578, 18.216], [1.19, 1.958, 16.483], [5.576, 1.604, 20.484], [3.825, 6.902, 22.415], [6.184, 1.201, 11.936], [0.414, 8.061, 18.856], [7.346, 8.035, 18.799], [2.082, 9.389, 20.656], [2.674, 6.042, 18.495], [5.456, 9.552, 17.592], [7.328, 4.463, 22.488], [3.977, 5.538, 15.049], [3.824, 4.46, 22.49], [0.331, 8.273, 20.936], [5.576, 5.611, 22.054], [9.076, 4.13, 20.673], [2.242, 4.31, 17.475], [3.834, 9.699, 22.474], [9.081, 0.348, 22.062], [9.676, 6.034, 13.945], [5.576, 4.13, 20.678], [0.33, 4.463, 22.483], [7.33, 8.269, 20.94], [6.288, 2.284, 14.941], [0.327, 6.902, 22.408], [5.573, 6.858, 20.462], [4.104, 2.879, 18.805], [1.821, 8.727, 14.667], [5.585, 9.387, 20.659], [2.08, 6.862, 20.458], [6.239, 4.075, 15.916], [3.604, 8.038, 18.818], [7.325, 1.645, 22.445], [0.332, 9.7, 22.474], [0.33, 1.644, 22.435], [9.178, 7.183, 18.293], [3.832, 8.27, 20.938], [7.325, 6.903, 22.416], [5.842, 3.937, 17.884], [1.003, 6.865, 14.56], [10.064, 7.075, 12.26], [1.237, 0.308, 14.116], [9.072, 6.859, 20.459], [7.334, 9.7, 22.479], [7.224, 2.876, 18.878], [9.002, 8.27, 16.655], [6.118, 7.439, 16.185], [2.079, 5.611, 22.047], [0.237, 2.965, 18.915], [7.325, 3.016, 20.971], [0.42, 0.47, 18.522], [5.334, 0.841, 18.482], [9.077, 5.61, 22.049], [7.483, 5.368, 17.864], [8.279, 5.466, 15.332], [5.583, 0.348, 22.063], [2.084, 1.606, 20.482], [2.041, 5.184, 15.585], [9.08, 9.388, 20.657], [2.083, 0.348, 22.06], [3.245, 0.491, 18.258], [9.128, 1.66, 18.216], [5.526, 7.551, 18.07], [8.888, 3.223, 16.741], [0.411, 2.332, 12.523], [7.921, 9.914, 13.275], [1.919, 0.655, 12.255], [0.239, 4.436, 14.963], [5.918, 5.994, 14.519], [5.746, 8.611, 13.041], [3.546, 2.532, 12.085], [1.491, 8.91, 12.548], [7.497, 0.37, 18.358], [5.71, 0.262, 14.71], [10.422, 2.23, 14.972], [7.51, 9.66, 16.49]]}, "run_times": ["melt and quench of 2 cells with the learned potential PET-MAD, 64 runs (156 atoms): 2,606 to 5,207 s each on 4 vCPUs (AMD EPYC, Intel Xeon).", "r²SCAN relaxation, 128 runs (156 atoms): 310 to 4,120 s each on 16 vCPUs (AMD EPYC, Intel Xeon).", "HSE06 single point, 4 runs (156 atoms): 414 to 1,351 s each on 16 vCPUs (AMD EPYC)."]}